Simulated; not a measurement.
{"formula": "LaZnAsSe", "space_group": "R-3m", "property": "orbital make-up of the electronic states", "method": {"name": "r²SCAN+rVV10, with Löwdin's projections of the states", "program": "our DFT code", "known_error": "In our tests on 61 crystals, our DFT code and VASP agreed within 0.05 eV on a centre and 1 point on a share nine times in ten, but another choice of orbitals often changes a share by 10 to 60% of itself, and typically moves a centre by 0.1 eV, or by 0.3 for an early metal's d and 0.7 for a metal's p."}, "notes": ["Our DFT code projects the states on free atoms' orbitals, made orthogonal by Löwdin's method, and our own script averages over energy, so counts and shares are approximate.", "A shell's centre is the mean energy of the middle 80% of its filled states, over all its element's atoms, and its marks are the means around their 10% and 90% points. Its count includes its share of the bonds, so a formally empty shell has one too.", "In our tests against measurement (in arXiv:1505.05245 and arXiv:2007.11150), r²SCAN put the d states of Zn and Cd 1.6 to 3.2 eV too high.", "Energies are from the valence-band top, and states are counted down to −12 eV, or −17 for La 5d, Zn 3d, As 4s, As 4p and Se 4p. A shell may have gaps between its marks, so its centre is a mean and needn't be a level. Weight in a distant band can pull a mark far out, and the centre too.", "The shares of the highest filled and the lowest empty state are means over any states that are degenerate with them. Those within 0.3 eV can differ, since a flatter band nearby can outweigh that state.", "The d shell of La is wide enough to take in part of the neighbours' states, so its weight in the filled states can be too high.", "The f shell of La is empty in the free atom, so its count is mixed in from other states, and its weight in the filled states depends much on the projection.", "r²SCAN puts the empty f levels of La too low, so their share of the lowest empty states can be too high.", "These states are calculated without spin–orbit coupling, which would split Se 4p."], "caution": "Some of these results are doubtful; see the notes after them.", "values": {"filled_shells": {"La 5d": {"electrons_per_atom": 1.9, "centre_eV": null, "lower_mark_eV": null, "upper_mark_eV": -1.0}, "La 4f": {"electrons_per_atom": 0.2, "centre_eV": -1.18, "lower_mark_eV": -4.3, "upper_mark_eV": -0.4}, "Zn 3d": {"electrons_per_atom": 10.0, "centre_eV": -7.09, "lower_mark_eV": -7.3, "upper_mark_eV": -6.9}, "As 4s": {"electrons_per_atom": 1.7, "centre_eV": -10.64, "lower_mark_eV": -11.4, "upper_mark_eV": -6.7}, "As 4p": {"electrons_per_atom": 4.4, "centre_eV": -2.45, "lower_mark_eV": null, "upper_mark_eV": -0.6}, "Se 4p": {"electrons_per_atom": 4.5, "centre_eV": -1.53, "lower_mark_eV": -2.5, "upper_mark_eV": -0.7}}, "shares_within_0.3_eV_of_the_valence_band_top_percent": {"As 4p": 59, "Se 4p": 24, "La 4f": 8, "La 5d": 3, "Zn 3d": 2, "the rest": 3}, "shares_within_0.3_eV_of_the_conduction_band_bottom_percent": {"As 4s": 10, "La 5d": 9, "As 4p": 7, "La 4f": 5, "Se 4p": 1, "the rest": 67}, "shares_of_the_highest_filled_state_percent": {"As 4p": 53, "Se 4p": 29, "La 4f": 8, "Zn 3d": 2, "La 5d": 2, "As 4s": 1, "the rest": 4}, "shares_of_the_lowest_empty_state_percent": {"As 4s": 11, "La 5d": 8, "La 4f": 4, "Se 4p": 1, "the rest": 74}}, "structure": {"cell": {"a": 4.312, "c": 39.488}, "sites": [["La", "6c", 0, 0, 0.093], ["Zn", "6c", 0, 0, 0.3096], ["As", "6c", 0, 0, 0.3745], ["Se", "6c", 0, 0, 0.2048]], "relaxed_in": "r²SCAN+rVV10", "starting_structure": "a calculated one from the Alexandria database"}, "ground_state": {"method": "r²SCAN+rVV10", "program": "our DFT code", "energy_above_hull_meV_per_atom": 128, "magnetic_order": "none"}, "notes_on_the_results": {"notes": ["Part of La 5d lies far down, among the s bands, which pull its lower mark down to −10.4 eV, and can pull its centre too, which comes out at −2.79 eV, so neither is given as a value.", "Part of As 4p lies far down, among the s bands, which pull its lower mark down to −5.3 eV, so that isn't given as a value.", "The rest of the states lies in shells that aren't named, such as most elements' outer s, or in no orbital, as between the atoms. At the conduction-band bottom it is so large that the named shells are a poor description. Most metals' empty p shells aren't projected on, so their neighbours' counts and shares take in part of that weight.", "The remaining notes are on the crystal's structure and ground state.", "In r²SCAN+rVV10, a gap as narrow as this crystal's is often half the real one, or less."]}, "run_times": {"this_property": ["Our DFT code, r²SCAN+rVV10 single point with density of states (8 atoms, 8×8×8 k-mesh, 15×15×15 k-mesh for the density of states): 33 s on 16 vCPUs (AMD EPYC)."]}}